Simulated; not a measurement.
{"formula": "CsCrP2S7", "space_group": "C2", "property": "band gap", "method": {"name": "HSE06, without phonons or spin–orbit coupling", "program": "dft", "known_error": "In our tests on 44 magnetic insulators of 3d metals, HSE06 missed the measured gap, mostly an edge of absorption, by 0.7 eV on average, and was usually too wide."}, "notes": ["Whether the gap is direct is judged in the zone of the magnetic cell, which is twice as large as the crystal's primitive cell and folds its bands.", "HSE06 can open a false gap in a magnetic chalcogenide, pnictide or intermetallic compound of V, Cr, Fe, Co or Ni that is really a metal, or make a real gap far too wide: in one of our tests three times the measured one.", "Excitations within a partly filled d shell can absorb light far below this gap.", "The remaining notes are on the crystal's structure and ground state.", "r²SCAN can choose the wrong magnetic order, or give one to a crystal that really has none."], "structure": {"cell": {"a": 8.635, "b": 9.656, "c": 6.95, "beta": 96.97}, "sites": [["Cs", "2a", 0, 0, 0], ["Cr", "2b", 0, 0.589, 0.5], ["P", "4c", 0.2007, 0.2411, 0.5715], ["S", "2b", 0, 0.1116, 0.5], ["S", "4c", 0.1419, 0.4149, 0.706], ["S", "4c", 0.1621, 0.618, 0.2425], ["S", "4c", 0.1805, 0.7591, 0.6606]], "relaxed_in": "r²SCAN", "starting_structure": "a measured one from the Crystallography Open Database"}, "values": {"band_gap_eV": 3.1, "gap_type": "indirect", "least_direct_gap_eV": 3.16}, "ground_state": {"method": "r²SCAN", "program": "dft", "energy_above_hull_meV_per_atom": 0, "band_gap_eV": 2.17, "magnetic_order": "antiferromagnetic"}, "run_times": {"this_property": ["HSE06 single point with band energies (22 atoms, 16 k-points, bands at 6 k-points, spin-polarised): 54 s on 32 vCPUs (AMD EPYC)."]}}